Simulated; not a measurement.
{"formula": "Zr4C2Bi", "space_group": "R-3m", "property": "optical response and colour of a metal", "method": {"name": "r²SCAN", "program": "dft", "known_error": "In our tests on 21 metals, its reflectance near 633 nm missed the measured one by 4 percentage points in the median, but by 19 to 28 in copper, TiN and AuAl₂, and in an earlier test by 38 in VN."}, "notes": ["The spectrum is that of independent particles, without local fields or spin–orbit coupling. The free electrons' damping isn't calculated, but taken as 0.1 eV. The transitions between bands are smeared by 0.1 eV, and their lifetimes, which would smooth peaks and dips, are left out.", "A reflectance is a flat surface's at normal incidence, and the colour is that of its mirror reflection in daylight. They and ε are means over polarisations. The film is free-standing and has that mean ε, and the sunlight is AM1.5G. The sphere is far smaller than the wavelength, and a value for a range is a mean over photon energy. The dip is the lowest clear local minimum from 390 to 750 nm, and its place is only rough.", "These are the figures of the magnetic order that is given, and can change much with that order. The plasma energy and colour can be far off if the moments are false.", "The lowest plasmon is taken as the first energy at which ε₁ rises through zero with an ε₂ under 2, or under 5 if that zero is sharp. The strongest peak of energy loss can lie far higher. Over 8 eV ε₁ often grazes zero, so the plasmon can be many eV wide, and another zero could have counted. Its energy hasn't been tested against measurement."], "caution": "The crystal's structure or ground state is in some doubt; see the notes after the results.", "values": {"unscreened_plasma_energy_of_free_electrons_eV": 3.98, "least_unscreened_plasma_energy_over_polarisations_eV": 2.06, "polarisation_of_plasmon_and_onset": "across c", "lowest_plasmon_eV": 16.26, "interband_onset_eV": null, "reflectance_percent": {"450 nm": 37, "550 nm": 45, "633 nm": 53, "650 nm": 53}, "permittivity_at_633_nm": {"ε1": -3.2, "ε2": 15}, "dip_in_reflectance": {"wavelength_nm": 480, "reflectance_percent": 36}, "interband_ε2": {"0.5 eV": 57, "0.75 eV": 49, "1 eV": 42, "1.25 eV": 34, "1.5 eV": 20, "2 eV": 14, "3 eV": 11, "5 eV": 10}, "plasmonic_quality_−ε1/ε2_at_633_nm": 0.22, "colour_CIELAB": {"L*": 73, "a*": 6, "b*": 11, "C*": 12}, "sunlight_absorbed_by_an_opaque_piece_percent": 43, "daylight_through_a_10_nm_film_percent": 38, "width_of_hyperbolic_range_eV": 0.0, "absorption_of_a_small_sphere_in_water_um2_per_um3": {"400 to 700 nm": 18, "700 to 1350 nm": 5.6}, "mean_interband_ε2_from_800_to_2500_nm": 40}, "structure": {"cell": {"a": 3.411, "c": 38.128}, "sites": [["Zr", "6c", 0, 0, 0.1296], ["Zr", "6c", 0, 0, 0.268], ["C", "6c", 0, 0, 0.4292], ["Bi", "3a", 0, 0, 0]], "relaxed_in": "r²SCAN", "starting_structure": "a calculated one from the Alexandria database"}, "ground_state": {"method": "r²SCAN", "program": "dft", "energy_above_hull_meV_per_atom": 95, "magnetic_order": "ferromagnetic", "kind_of_order_is_decided_in_this_method": false}, "notes_on_the_results": {"notes": ["The free electrons' plasma energy is 3.98 eV (4.7 across c and 2.1 along c). The plasmon is given for light polarised across c, where the crystal conducts best. That polarisation's ε₁ first rises through zero at 2.47 eV, but with an ε₂ of 10 that is too damped to count as a plasmon. The lowest zero that is sharp, or has little loss, is the plasmon at 16.26 eV.", "Up to 8 eV, the mean ε₂ of the transitions between bands has local peaks of 58 at 0.5 eV and 15 at 3.6 eV. For light polarised across c, the ε₂ of the transitions between bands is already over 1 at 0.3 eV, the lowest energy that is looked at, so no onset is given. A clear window, in which it stays under 1 just above the plasmon, is looked for only where the plasmon lies under 5 eV.", "At 633 nm, depending on the polarisation, it reflects 55% across c and 49% along c, a contrast of 7 points by the unrounded values.", "Between 0.5 and 5 eV, a small sphere of it in water absorbs with its most prominent peak at 2.28 eV, where its cross-section for each volume is 23 μm² per μm³ and ε is 0.17 + 6.6i for the polarisation that absorbs most. By 5 eV that cross-section has risen further, to 51. The sphere's plasmon needs ε₁ near −3.5 and a small ε₂.", "From 3.80 eV to 5.04 eV, ε₁ is negative for one polarisation and positive for another, and that is the widest of several such stretches. But to count as hyperbolic it has to be larger in size than ε₂ in both, and no such range is 0.05 eV wide. Within that stretch it comes nearest at 4.32 eV, where ε is −3.2 + 11i across c and 3.8 + 14i along c.", "The remaining notes are on the crystal's structure and ground state.", "The magnetic order is undecided, since a rougher run with opposed spins, which are slight within the atomic spheres, ended near or below parallel spins and wasn't followed up. DFT often gives a metal weak moments that the real one lacks, so this one's may not be real."]}, "run_times": {"this_property": ["r²SCAN single point with independent-particle optics (7 atoms, 675 k-points, 95 bands, k·p interpolation between the k-points, spin-polarised): 2.8 min on 4 vCPUs (Intel Xeon)."]}}